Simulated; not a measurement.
{"formula": "Li2NpSnBr8", "space_group": "P-1", "property": "Mössbauer parameters", "of": {"nucleus": "119Sn"}, "method": {"name": "r²SCAN", "program": "dft", "known_error": "In our tests its isomer shifts missed 27 measured ones by 0.12 mm/s on average, and its splittings were typically a quarter off, and too large for tin(II)."}, "notes": ["The parameters are for atoms at rest. Velocities are for the γ ray of 23.87 keV. They are calculated without the U, on the structure and in the magnetic order that r²SCAN+U gave. The splitting has the sign of eQVzz, for the excited level's tabulated quadrupole moment Q of −132 mb (Stone, IAEA, INDC(NDS)-0833, 2021).", "The hyperfine field rests on the calculated magnetic order, leaves out its orbital and dipolar parts, and isn't given as a value. At Sb in Pd₂MnSb it was 15% too large (Phys. Rev. C 13, OSTI 7362589).", "The isomer shift is against CaSnO₃ or SnO₂, from the density at the nucleus by a straight line that is fitted to the measured shifts of 27 sites. How well it ranks similar crystals hasn't been tested.", "Spin–orbit coupling is left out, which can move the gradients at and beside Np and Sn. In our tests it moved some heavy elements' by next to nothing, and Bi's in Bi₂Se₃ by over half.", "The gradients are those of the magnetic state, whose order, uneven filling of the orbitals or slight distortion can give a site a gradient or an asymmetry that the structure's symmetry forbids.", "The remaining notes are on the crystal's structure and ground state.", "The ground state's moments on neptunium are the spins alone, without the orbital moments that spin–orbit coupling brings. The real moments on neptunium, and their order, may be quite different, or they may vanish.", "r²SCAN+U can choose the wrong magnetic order, or give one to a crystal that really has none."], "caution": "The crystal's structure or ground state is in some doubt; see the notes after the results.", "values": {"sites": {"Sn": {"isomer_shift_mm_per_s": 4.19, "quadrupole_splitting_mm_per_s": 0.7, "Vzz_1e21_V_per_m2": -7.66, "asymmetry": 0.79, "Vzz_axis": "towards a neighbouring Br", "contact_hyperfine_field_T": null}}}, "structure": {"cell": {"a": 6.894, "b": 7.022, "c": 8.729, "alpha": 72.54, "beta": 89.72, "gamma": 78.07}, "sites": [["Li", "2i", 0.4582, 0.3528, 0.6752], ["Np", "1a", 0, 0, 0], ["Sn", "1b", 0, 0, 0.5], ["Br", "2i", 0.105, 0.2512, 0.7053], ["Br", "2i", 0.119, 0.2273, 0.1778], ["Br", "2i", 0.3724, 0.7529, 0.0456], ["Br", "2i", 0.3987, 0.7365, 0.5639]], "relaxed_in": "r²SCAN+U (U = 1 eV on Np)", "starting_structure": "a calculated one from the Alexandria database"}, "ground_state": {"method": "r²SCAN+U", "program": "dft", "energy_above_hull_meV_per_atom": 66, "magnetic_order": "ferromagnetic", "kind_of_order_is_decided_in_this_method": false}, "notes_on_the_results": {"notes": ["At Sn the calculation gives a contact hyperfine field of −12.4 T, counted as positive along the crystal's net spin moment.", "By Löwdin's projections, Sn's valence shell holds 1.96 s and 1.39 p electrons, of which the p orbital along the axis of Vzz holds 0.51 electrons, and the two across it 0.44 each on average. These counts move charge from anions to cations, so they compare only between sites with like neighbours, and to about 0.03 electron. In our tests an imbalance of under 0.2 electron followed the gradient poorly. In a few test crystals an s electron was worth about +3.6 mm/s of shift, and a p electron −0.4.", "The remaining notes are on the crystal's structure and ground state.", "The magnetic order is undecided, since the lowest states are too close to rank with confidence.", "The gap depends on the order: in r²SCAN+U and on the same k-points, another state, with opposed spins and no net moment, has a gap that is 0.06 eV wider.", "The electrons with a U may settle in several states, and this is the lowest that a search found in this cell."]}, "run_times": {"this_property": ["r²SCAN single point (12 atoms, 24 k-points, spin-polarised): 97 s on 4 vCPUs (Intel Xeon).", "r²SCAN single point, 2 runs (12 atoms, 120 k-points, spin-polarised): 73 s to 1.7 min each on 16 vCPUs (Intel Xeon).", "r²SCAN single point with electric field gradients (12 atoms, 120 k-points, spin-polarised): 61 s on 16 vCPUs (Intel Xeon).", "Together these used 69 vCPU-minutes."]}}